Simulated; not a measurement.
{"formula": "CaNb2O6", "space_group": "Pbcn", "property": "the electronic and static permittivities, Born charges and optical vibrations at Γ", "method": {"name": "the dielectric response, starting from the crystal as relaxed in revPBE+D3", "program": "our DFT code", "run_in": "revPBE+D3", "as_run": ["Our DFT code calculated the response to a field and the vibrations at Γ by perturbation theory in revPBE+D3, for the relaxed crystal."], "by_quantity": ["birefringence: revPBE+D3, of the electrons alone, at long wavelengths; in size", "refractive index: revPBE+D3, of the electrons alone, at long wavelengths"], "in_general": "Perturbation theory gives the electronic permittivity and, except in most magnets, the Born charges. Where it can't take the ground state's functional, another stands in. Harmonic vibrations give the ions' part. Against measurements, r²SCAN's electronic permittivity was typically 5% off (HSE06's 2%), at worst 31% high or 66% low, and the top frequency 3%. Across 120 crystals, r²SCAN's static permittivity was typically 4% off below 20, and 21% above. Our DFT code gives the electrons' response and force constants. A repeat uses VASP. Our own scripts take slopes where runs give only forces or Berry phases, impose symmetry and sum rules, find the modes, and apply Gonze and Lee's formulas."}, "notes": ["Our DFT code calculated the response to a field and the vibrations at Γ by perturbation theory in revPBE+D3, for the relaxed crystal."], "structure": {"cell": {"a": 14.997, "b": 5.793, "c": 5.223}, "sites": [["Ca", "4c", 0, 0.2239, 0.25], ["Nb", "8d", 0.165, 0.3128, 0.7003], ["O", "8d", 0.0885, 0.0962, 0.594], ["O", "8d", 0.0988, 0.4306, 0.9899], ["O", "8d", 0.2432, 0.3603, 0.3769]], "relaxed_in": "revPBE+D3", "starting_structure": "a measured one from the Crystallography Open Database"}, "values": {"electronic_permittivity": 4.67, "static_permittivity": 20.5, "refractive_index": 2.16, "birefringence": 0.138, "lowest_optical_vibration_at_Γ_in_cm⁻¹": 57, "highest_vibration_at_Γ_without_the_longitudinal_shift_in_cm⁻¹": 890, "highest_vibration_at_Γ_with_the_longitudinal_shift_in_cm⁻¹": 890}, "notes_on_the_results": {"notes": ["Electronic permittivity ε∞, with the ions held: 4.45 along a, 4.50 along b and 5.05 along c, with a mean of 4.67. Well below the gap and above the vibrations, the mean gives a refractive index of 2.160, and the birefringence is 0.138.", "Born charges in e, as means over directions: Ca +2.98 (principal values +2.53, +2.55 and +3.87), Nb +5.62 (principal values +4.45, +5.76 and +6.66), O1 −2.08 (principal values −3.72, −1.46 and −1.06), O2 −2.54 (principal values −4.16, −2.15 and −1.30), O3 −2.50 (principal values −4.54, −2.17 and −0.78).", "Static permittivity, with the ions free and the cell held: 19.6 along a, 17.2 along b and 24.6 along c, with a mean of 20.5. Of the 15.8 that the ions add to the mean, 2.26 comes from the vibration at 236 cm⁻¹ (kinetic energy 50% O and 43% Nb), 1.88 from that at 243 cm⁻¹ (58% O and 36% Ca) and 1.59 from that at 125 cm⁻¹ (51% O and 41% Ca). The lowest vibration that adds 0.1 or more is at 103 cm⁻¹ (50% O, 33% Nb and 17% Ca), and adds 0.81. The polar vibrations' mean frequency, weighted by what each adds and taken over inverse squares, is 201 cm⁻¹.", "Optical vibrations at Γ, without the longitudinal shift, run from 57 to 890 cm⁻¹, and number 105. The lowest one's kinetic energy is 66% Nb and 33% O, and the highest one's 85% O and 15% Nb. With the field that a long polar wave brings, the polar vibrations reach 888 cm⁻¹ at most, so the highest frequency is still the 890 of one that isn't polar."]}, "run_times": {"this_calculation": ["Our DFT code, revPBE+D3 DFPT Γ-point phonons, permittivity and Born charges with their ground state (36 atoms, 24 k-points, 96-point k-mesh for the field's response in a reduced basis): 10 min on 16 vCPUs (AMD EPYC)."]}}